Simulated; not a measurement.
{"fragment": "C2H2", "formula": "C2H2", "face": "Ni₂Al₃(10-11)", "about": "Part of a network of reactions for the thermal atomic layer deposition of Ni2Al3 on itself. The slab was cut from the crystal at rev-vdW-DF2's lattice (a = 4.023, c = 4.895 Å), and is 8.5 Å thick, with its lowest 56% of atoms held and Al outermost. In rev-vdW-DF2 it had the lowest surface energy of 27 endings of 9 low-index faces that aren't polar, each in its smallest cell, at chemical potentials midway between those of the film's equilibria with its two neighbouring solids. In rev-vdW-DF2's tests of this slab with Cl, CO and an adatom, a finer k-mesh than the energies' moved an energy of adsorption by up to 0.01 eV (0.9%), a wider cell (where the site was the same) by 0.01 eV (0.9%), and more held layers by 0.04 eV (2.9%), where the percentages are of those energies' mean size.", "method": "Plane-wave PAW DFT. rev-vdW-DF2 made the structures and vibrations, from starts that learned potentials proposed, and r²SCAN+rVV10, optB88-vdW and RPBE are single points on those structures. optB88-vdW is close kin to rev-vdW-DF2, so their agreement shows little, and RPBE has no dispersion, so it binds large fragments too weakly. A star marks what is adsorbed. Each fragment is alone in its cell on a clean face, where a film that grows is crowded and rough. Energies are electronic, with no zero-point energy unless they say so. The slab is Al60Ni30, with its lowest 50 atoms held, in a cell of 1.21 nm² by 25 Å, with a dipole correction. Its k-mesh is 2×2 shifted for structures and 3×3 for energies, which are extrapolated from a Gaussian smearing of 0.2 eV. Each energy had a search for lower electronic states. rev-vdW-DF2's also tested for a magnet, and the other methods have spin only where it found one. Free molecules and solids were relaxed in rev-vdW-DF2 too, in cells and meshes of their own, and each method has one cutoff for them and the slab. Atoms count as bonded within 1.22 times the sum of their covalent radii plus 0.1 Å, and hollows of different stacking aren't told apart. Wavenumbers are with the slab held still, so by the reduced mass the stretch of a bond to one of its atoms is too low, by up to about half where that atom is much the lighter.", "search": "The learned potential PET-MAD relaxed 40 starts, which were made by docking it at random sites. It then tried 16 changes to the lowest. Another learned potential relaxed 96 more starts. DFT relaxed 2 of the proposed structures.", "known_errors": ["Against 9 binding energies of H, O and small molecules on Ru, Rh and Ir, derived from measurements, the mean absolute error was 0.33 eV (29% of the mean size) in rev-vdW-DF2, 0.49 (43%) in r²SCAN+rVV10, 0.33 (29%) in optB88-vdW and 0.29 (25%) in RPBE. In rev-vdW-DF2, all of them were too strong. RPBE's error is mostly that of NH₃ and two alkanes, which it binds too weakly or not at all. In rev-vdW-DF2, 7 differences between them of over 0.2 eV (0.61 on average) were 25% off, and 100% had the right sign. So rev-vdW-DF2 missed our pass mark (0.2 eV and 25%, with differences under 50% off and 85% right in sign). Trends between faces are barely tested. No measured case had a halogen, a precursor or a large ligand, or was on Mo or a compound.", "A random 75 early fragments were searched again, about three times as hard and from another seed. In rev-vdW-DF2 that found a state over 0.1 eV lower (3% of a mean formation energy) in 6 of them, by at most 0.8 eV. The larger ones among them had had about 50 to 65 starts on PET-MAD, where later ones have 112."], "adsorption_energy_eV": {"reaction": "C2H2(g) → C2H2*", "rev-vdW-DF2": -2.91, "r²SCAN+rVV10": -3.1, "optB88-vdW": -2.95, "RPBE": -2.28, "range": "0.82 eV, 29% of their mean size (0.19 eV without RPBE)", "signs": "agree"}, "formation_energy_eV": {"reaction": "2 CH4(g) → C2H2* + 3 H2(g)", "rev-vdW-DF2": 1.6, "r²SCAN+rVV10": 1.81, "optB88-vdW": 1.48, "RPBE": 2.26, "range": "0.78 eV, 44% of their mean size (0.33 eV without RPBE)", "signs": "agree"}, "desorption": {"about": "Whole, by detailed balance with an ideal gas, assuming that every collision sticks with no barrier, on 15 sites a nm². It may react sooner. The adsorbate's atoms vibrate harmonically on a rigid slab, with imaginary modes and those under 50 cm⁻¹ raised to that, which understates the entropy of what is loosely bound.", "°C": [200, 300, 400], "rev-vdW-DF2_zero_point_change_on_adsorbing_eV": 0.06, "free_energy_of_adsorption_at_10_Pa_eV": {"rev-vdW-DF2": [-1.66, -1.4, -1.14], "r²SCAN+rVV10": [-1.85, -1.59, -1.33], "optB88-vdW": [-1.7, -1.44, -1.18], "RPBE": [-1.04, -0.78, -0.52]}, "log10_rate_constant_per_s": {"rev-vdW-DF2": [-13.5, -8.2, -4.4], "r²SCAN+rVV10": [-15.5, -9.8, -5.8], "optB88-vdW": [-13.9, -8.5, -4.7], "RPBE": [-6.8, -2.7, 0.3], "range": [8.7, 7.1, 6.1], "range_without_RPBE": [2.0, 1.6, 1.4]}}, "in_rev-vdW-DF2": {"bonded": "C to 2 Al (×2)", "bonds_to_the_slab_Å": {"C1–Al(s)": [1.99, 2.03], "C3–Al(s)": [2.0, 2.03]}, "own_bonds_Å": {"C1–H2": 1.1, "C1–C3": 1.5, "C3–H4": 1.1}, "bader_charge_e": -2.51, "bader_charges_e": {"C1": -1.27, "H2": 0.01, "C3": -1.26, "H4": 0.01}, "work_function_eV": {"clean": 3.87, "with_it": 3.94}, "largest_move_of_a_slab_atom_Å": 0.33, "wavenumbers_cm-1": "272 396 418 477 503 640 670 932 985 1156 2925 2948", "poses_and_their_eV_above_it_on_the_structures_mesh": [["C to 2 Al (×2)", 0.0], ["C to 2 Al (×2)", 0.41]], "structure_Å": "C1 0.00 0.00 1.40; H2 0.16 -0.46 2.39; C3 -0.38 1.45 1.38; H4 -0.56 1.94 2.35; Al(s) 1.52 -0.36 0.10; Al(s) -1.15 -1.00 0.12; Al(s) -1.90 1.82 0.08; Al(s) 0.79 2.49 0.13"}, "run_times": ["a search for a fragment's poses with the learned potential PET-MAD (94 atoms): 139 s on 16 vCPUs (Intel Xeon).", "relaxations with a learned potential, and not DFT (94 atoms): 9 s on one shared H100.", "rev-vdW-DF2 relaxation of a slab, 3 runs (90 to 94 atoms): 31 to 124 s each on 16 vCPUs (AMD EPYC, Intel Xeon).", "rev-vdW-DF2 single point on a slab, with a search for lower electronic states, 3 runs (90 to 94 atoms): 43 to 650 s each on 16 vCPUs (Intel Xeon).", "r²SCAN+rVV10 single point on a slab, with a search for lower electronic states, 2 runs (90 to 94 atoms): 135 to 359 s each on 16 vCPUs (AMD EPYC, Intel Xeon).", "optB88-vdW single point on a slab, with a search for lower electronic states, 2 runs (90 to 94 atoms): 32 to 92 s each on 16 vCPUs (AMD EPYC, Intel Xeon).", "RPBE single point on a slab, with a search for lower electronic states, 2 runs (90 to 94 atoms): 34 to 42 s each on 16 vCPUs (AMD EPYC).", "rev-vdW-DF2 force constants of an adsorbate by finite differences in the DFT code (94 atoms): 611 s on 16 vCPUs (Intel Xeon)."]}